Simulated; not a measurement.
{"formula": "BiCdSe2I", "space_group": "C2/m", "property": "large polarons", "method": {"name": "r²SCAN+rVV10, by Fröhlich's model and Feynman's solution of it, from the band masses, the Born charges and the vibrations at Γ, with the response to a field in r²SCAN", "program": "dft", "known_error": "In our tests on six simple semiconductors and halides, the electrons' coupling lay within 20% of the value that follows from measurements in five (listed by Devreese, arXiv:cond-mat/0004497) and was half of it in CuCl (whose measured phonon we took from memory), and holes, edges of d or f bands and compounds of Pb, Bi or Po weren't tested."}, "notes": ["Spin–orbit coupling is left out. Where an edge is made of the levels of Bi or Se or I, other than s levels, it can change that carrier's mass severalfold, and the other values change with the mass.", "Masses are in electron masses, at the polar phonons' energy from each band edge, and α is the Fröhlich coupling. The model leaves out short-range forces, which can trap a carrier whatever its α.", "Here k is in the reciprocal vectors of the cell that is given.", "The remaining notes are on the crystal's structure and ground state.", "Without spin–orbit coupling, the gap in r²SCAN+rVV10 of a compound of Pb, Bi or Po can be far wider than the real one, as it is in PbTe and Bi₂Te₃.", "With spin–orbit coupling a gap in r²SCAN+rVV10 is usually too narrow, so it needn't be nearer the real one than the gap without."], "structure": {"cell": {"a": 13.636, "b": 4.193, "c": 10.19, "beta": 91.44}, "sites": [["Bi", "4i", 0.2846, 0, 0.1874], ["Cd", "2a", 0, 0, 0], ["Cd", "2c", 0, 0, 0.5], ["Se", "4i", 0.0795, 0, 0.7582], ["Se", "4i", 0.3578, 0, 0.9419], ["I", "4i", 0.3602, 0, 0.5754]], "relaxed_in": "r²SCAN+rVV10", "starting_structure": "a calculated one from the Materials Project"}, "values": {"electron_frohlich_coupling": 1.28, "electron_polaron_binding_meV": 21, "electron_polaron_mass_m_e": 0.37, "hole_frohlich_coupling": 2.01, "hole_polaron_binding_meV": 33, "hole_polaron_mass_m_e": 1.2, "mean_longitudinal_polar_phonon_meV": 16}, "ground_state": {"method": "r²SCAN+rVV10", "program": "dft", "energy_above_hull_meV_per_atom": 3, "magnetic_order": "none"}, "notes_on_the_results": {"notes": ["ε∞ is 9.45 and ε₀ is 34.9, and 1/ε∞ − 1/ε₀, as a mean over directions, is 0.0750. The longitudinal polar modes that screen most lie between 8 and 24 meV.", "Electrons, at a point near k = (0.67, 0, 0): the conductivity mass is 0.28, and α uses ⟨√m⟩² = 0.33. Summed over the polar modes, α is 1.28, and with a mean phonon of 16 meV the length √(ħ/2mω) is 27.1 Å. The polaron is bound by 20.7 meV, and its mass is 0.37. With the band's anisotropy, the coupling is taken to add to the polaron's mass as α = 1.52 would in a round band. By direction and band, the masses run from about 0.15 to 0.98 or more, so one mass stands for them only roughly. Another valley at a point near k = (0.43, 0, 0.46), 0.07 eV further from the gap, is left out.", "Holes, at the zone-boundary point k = (1, 0, 0): the conductivity mass is 0.79, and α uses ⟨√m⟩² = 0.80. Summed over the polar modes, α is 2.01, and with a mean phonon of 16 meV the length √(ħ/2mω) is 17.2 Å. The polaron is bound by 33.0 meV, and its mass is 1.2. Another valley at a point near k = (0.42, 0.15, 0), 0.07 eV further from the gap, is left out."]}, "run_times": {"this_property": ["r²SCAN+rVV10 finite-difference Γ-point phonons with their ground state (10 atoms, 60 k-points): 2.2 min on 16 vCPUs (Intel Xeon).", "r²SCAN DFPT permittivity and Born charges with their ground state (10 atoms, 60 k-points, further k-points of its own for the field's response): 86 s on 16 vCPUs (AMD EPYC).", "r²SCAN+rVV10 single point with band energies, 2 runs (10 atoms, 40 k-points): 13 s (bands at 197 k-points) and 13 s (bands at 105 k-points) on 16 vCPUs (AMD EPYC).", "r²SCAN+rVV10 single point with band energies, 5 runs (10 atoms, 40 k-points): from 10 s (bands at 1 k-point) to 15 s (bands at 9 k-points) on 4 vCPUs, summing to 67 s.", "Together these used 69 vCPU-minutes."]}}